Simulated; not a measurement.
{"formula": "Sr4Se3S", "space_group": "R-3m", "property": "spin–orbit splittings at the band edges", "method": {"name": "r²SCAN with spin–orbit coupling", "program": "dft", "known_error": "In our tests on 11 semiconductors with no atom heavier than tellurium, r²SCAN's split-off energies were typically 5% under the measured ones (in Carrier and Wei, arXiv:cond-mat/0403409), while its gaps are usually too narrow, and its spin splittings have had only one test against measurement (Sakano et al., arXiv:1205.3005)."}, "notes": ["The bands, and so the gap, were made self-consistent with spin–orbit coupling, with no atom moved.", "The crystal has an inversion, which with time reversal keeps every level twofold, so no band's spins are split.", "Coordinates of k are in the reciprocal axes of the conventional cell.", "The remaining notes are on the crystal's structure and ground state.", "The gap in r²SCAN+rVV10 is typically 20 to 30% too narrow, by our tests."], "values": {"r²SCAN_gap_without_the_coupling_eV": 2.65, "r²SCAN_gap_with_the_coupling_eV": 2.53, "valence_top_at": "Γ", "conduction_bottom_at": "zone-boundary point k = (0, 0.5, 1)", "valence_split_off_energy_eV": 0.35, "valence_spin_splitting_meV": 0, "valence_spin_splitting_coefficient_α_eV_Å": 0, "conduction_spin_splitting_meV": 0, "conduction_spin_splitting_coefficient_α_eV_Å": 0}, "structure": {"cell": {"a": 4.373, "c": 42.869}, "sites": [["Sr", "6c", 0, 0, 0.127], ["Sr", "6c", 0, 0, 0.3757], ["Se", "3a", 0, 0, 0], ["Se", "6c", 0, 0, 0.2486], ["S", "3b", 0, 0, 0.5]], "relaxed_in": "r²SCAN+rVV10", "starting_structure": "a calculated one from the Materials Project"}, "ground_state": {"method": "r²SCAN+rVV10", "program": "dft", "energy_above_hull_meV_per_atom": 4, "magnetic_order": "none"}, "notes_on_the_results": {"notes": ["Without the coupling, the valence edge at Γ has three levels within 57 meV. With it, the second pair of levels there lies 45 meV lower than the first, and the third 377 meV lower. That fits one threefold level which the crystal field has split, with a split-off energy of 351 meV, though the levels' orbitals weren't examined.", "Without the coupling, the conduction edge isn't a threefold level that lies clear of the other bands, so it gets no split-off energy."]}, "run_times": {"this_property": ["r²SCAN single point, 2 runs (8 atoms): 5 s (49 k-points) and 12 s (196 k-points) on 4 vCPUs (AMD EPYC).", "r²SCAN single point with band energies, 2 runs (8 atoms, 49 k-points): 9 s (bands at 9 k-points) and 11 s (bands at 41 k-points) on 4 vCPUs (AMD EPYC).", "r²SCAN+SOC single point with band energies (8 atoms, 49 k-points, with a search for the band edges over many further k-points): 8 s on 16 vCPUs (AMD EPYC).", "Together these used 4.6 vCPU-minutes."]}}